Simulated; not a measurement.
{"defect": "a vacancy of O", "place": "3.9 Å into the amorphous Al₂O₃ from interface 2, orthorhombic Hf₀.₅Zr₀.₅O₂(100) over amorphous Al₂O₃", "stack": "orthorhombic Hf₀.₅Zr₀.₅O₂(100) on amorphous Al₂O₃", "series": ["the O vacancy in a stack of orthorhombic Hf₀.₅Zr₀.₅O₂(100) on amorphous Al₂O₃, by its depth at interface 2, orthorhombic Hf₀.₅Zr₀.₅O₂(100) over amorphous Al₂O₃"], "model": "The clean cell has 285 atoms and is 11.3 × 11.3 Å in the plane. It repeats 13 Å of orthorhombic Hf₀.₅Zr₀.₅O₂ and 11 Å of amorphous Al₂O₃, with no vacuum. The periodic stack has 13 Å of orthorhombic Hf₀.₅Zr₀.₅O₂(100), at its own lattice, and 11 Å of amorphous Al₂O₃, with two abrupt interfaces and no hydrogen. The crystal's longest axis is normal to the interfaces, so it is polarised along them, and not across them. The glass was melted and quenched between the crystal's faces, with springs to keep the crystal whole, on the learned potential NEP89, and then annealed on the learned potential PET-MAD, while a restraint kept the layers from polarising along the normal. This one was chosen from 8 that r²SCAN relaxed, by their energies, gaps, built-in fields and odd coordinations. It was made with Hf, of which Zr then replaced half, in an ordered pattern. r²SCAN aged it by keeping whichever of 322 local disturbances lowered it, and relaxed its atoms and its period. The disorder of so small a cell leaves a built-in field of about 0.3 V/nm in the orthorhombic Hf₀.₅Zr₀.₅O₂, in r²SCAN. It is one model of many possible local structures.", "method": "Plane-wave PAW DFT in our DFT code, with waves that fade out about a cutoff of 510 eV and end at 561, the one k-point (¼, ¼, ¼) and 0.01 eV of Gaussian smearing. The meta-GGA r²SCAN and the screened hybrid HSE06 each relaxed all the atoms, at a fixed lattice. The learned potential PET-MAD, which knows no charge, relaxed 52 starts near this site and proposed 11 forms. Rough neutral single points, and then the relaxed states' orbitals, suggested which charges could be stable with the Fermi level between about 0.1 and 5.8 eV on HSE06's scale below. No charge past ±4 was tried, nor past ±2 in a cell that differs from the clean one only by an O atom or an added H. r²SCAN relaxed the likeliest forms, and some that were built by rule, with the charge +2, +1 or 0. In each charge that it held, it also relaxed any new form among the lowest two that another learned potential found from those forms and 32 or more distortions. That search had two rounds, whose starts and forms are counted together, repeats included. The second had more and other distortions, and handed up to twice as many forms to r²SCAN. HSE06 relaxed the lowest of them and further starts, with the charge +2, +1 or 0. Each charge's lowest state was then solved again, in every functional, with a free spin and a search for lower electronic states. A charge counts only if it stays at the defect. Its periodic images are removed by this study's own solution of Komsa and Pasquarello's model, with a Gaussian charge and a fitted dipole between layers of calculated permittivity, lined up at the far atoms. As a check, HSE06 relaxed each state again in a cell of twice the area, without that search. A layer's band edges are calculated apart, in the same functional on a k-mesh, and lined up by the potential at its inner atoms. They are the bulk material's, and lack a thin layer's confinement, though a monolayer's are those of the lone sheet. A crystal's have r²SCAN's shift from spin–orbit coupling, which nothing else has, and a glass's lie in the tails of its bands. No energy has vibrations or temperature.", "known_errors": "Against 10 measured levels of dangling bonds at Si and SiC under SiO₂, HSE06 was 0.58 eV off on average (28% of the gap). That failed our check, as it did no better between like cases than predicting no change. On Si its +1/0 levels were on average 0.31 eV too low (28%), and its 0/−1 levels 0.13 eV too high (12%). On SiC those of a C adatom over a second-layer C, which may not be the measured centre, were 2.01 eV too high (62%). Against 46 measured levels of main-group defects in bulk crystals, placed in the middle of such stacks' channels, HSE06 gave a value for 43, and was 0.13 eV off on average (7% of the gap). That missed our marks, but beat predicting no change between like cases. Against 24 measured levels of transition metals placed likewise, HSE06 was 0.18 eV off on average (13% of the gap). That passed our check. Against 9 measured levels in insulators, which are less surely assigned, HSE06 gave a value for 7, and was 0.54 eV off on average (8% of the insulator's calculated gap), mostly too low. That missed our marks, but beat predicting no change between like cases. Against 36 measured valence offsets at insulators, HSE06 was 0.73 eV off on average (36% of their size), mostly too low. That missed our marks, but beat predicting no change between like cases. HSE06's isotropic hyperfine couplings were a median of 22% from 9 measured ones. That missed our marks, but beat predicting no change between like cases. A 4×4 k-mesh moved r²SCAN's formation energies of seven defects by up to 0.03 eV (about 1%) in a stack on Si that is 12 Å wide, and a Si vacancy's by 0.18 eV (about 5%) in one of 11 Å. The search for forms had one round unless the method says two, and it can miss a lower one, above all in a glass. After one round, a harder search put some charge over 0.1 eV lower in r²SCAN in 18 of 70 random defects, by 0.55 eV on average (19% of those formation energies) and up to 1.3. After two, a third round did so in 8 of 50 others, by 0.47 eV on average (23% of those formation energies) and up to 1.0. A state with fewer than two unpaired electrons had our DFT code's light search for lower electronic states, and its standard one lowered none of 180 such states. In 139 defects, VASP's r²SCAN levels on the same structures differed by 0.02 eV on average (0.8% of the first layer's HSE06 gap).", "notes": ["In r²SCAN charge +2 lies 0.44 eV lower, by its relaxation alone, once the defect has moved to a site nearby, which isn't counted here.", "In HSE06 these atoms have left their sites in the clean stack, by up to 1.8 Å: in charge +2, Al191. The energies and levels of such a charge include that rearrangement.", "In HSE06's charge +2 the stack has rebonded well beyond the defect, and an atom over 5 Å away has moved by over 1 Å. Its energy and levels include that rearrangement.", "In a cell of twice the area, charge 0 relaxed to other bonds, which is part of its change there.", "In HSE06's charge +2 the atoms that have moved or rebonded reach nearly or right across the cell, so that form may need its own periodic images. ", "No vacancy was annealed. An ionic glass can close up around an ionised one, so charge +2 may reach lower forms, which would raise its levels. In two bulk cells of amorphous IGZO, anneals gained 0.5 to 0.9 eV, though much of that may have been the glass's own ageing.", "In HSE06 the valence band of amorphous Al₂O₃ reaches into the gap of orthorhombic Hf₀.₅Zr₀.₅O₂, to 0.33 eV, so a level or a Fermi level under that lies in that band."], "conventions": "Edges, levels and orbitals count from each functional's own valence edge of orthorhombic Hf₀.₅Zr₀.₅O₂, where that layer comes nearest to the defect. A formation energy has the Fermi level there, and exchanges atoms with O₂ molecules. Atoms keep their numbers in the clean stack. The near atoms' places count from the defect's centre, with z across the layers. Each is at its periodic image nearest that, so a bond may cross the cell's edge. An IAO charge is an atom's charge in our DFT code's intrinsic atomic orbitals. A distortion includes any shift of whole layers against each other, which so small a cell can exaggerate.", "the_site_in_the_clean_stack_in_HSE06": {"atoms": [{"atom": "O229", "bonds_angstrom": ["Al 1.766", "Al 1.821", "Al 1.826"], "bond_angles_degrees": [96.3, 117.8, 132.5], "iao_charge": -0.91}], "distances_between_its_neighbours_angstrom": [2.72, 3.07, 3.29]}, "band_edges_eV": {"HSE06": {"orthorhombic Hf₀.₅Zr₀.₅O₂": {"valence": 0.0, "conduction": 5.57}, "amorphous Al₂O₃": {"valence": 0.33, "conduction": 5.77}}, "HISS": {"orthorhombic Hf₀.₅Zr₀.₅O₂": {"valence": 0.0, "conduction": 6.44}, "amorphous Al₂O₃": {"valence": 0.32, "conduction": 6.83}}, "TASK": {"orthorhombic Hf₀.₅Zr₀.₅O₂": {"valence": 0.0, "conduction": 5.2}, "amorphous Al₂O₃": {"valence": 0.42, "conduction": 6.54}}, "r²SCAN": {"orthorhombic Hf₀.₅Zr₀.₅O₂": {"valence": 0.0, "conduction": 4.45}, "amorphous Al₂O₃": {"valence": 0.4, "conduction": 4.77}}, "G₀W₀ from HSE06, in the bulk crystal, on HSE06's scale, with no like correction to the defect's levels": {"known_error": "G₀W₀'s edges aren't shown to be better than the hybrids'. It has no vertex terms or vibrations, its gap of Si is 1.41 eV, or 26% over the 1.12 measured at room temperature, and a start from r²SCAN made seven crystals' gaps 6 to 15% narrower.", "orthorhombic Hf₀.₅Zr₀.₅O₂": {"valence": -0.77, "conduction": 5.62}}}, "lowest held charges as the Fermi level rises through the gap of orthorhombic Hf₀.₅Zr₀.₅O₂": {"HSE06": ["+2", "0"], "HISS": ["+2", "0"], "TASK": ["+2", "0"], "r²SCAN": ["+2", "0"]}, "charge_transition_levels": [{"charges": "+2/+1", "eV": {"HSE06": 5.11, "HISS": 5.93, "TASK": 4.26, "r²SCAN": 4.06}, "against orthorhombic Hf₀.₅Zr₀.₅O₂": {"in the gap": ["HSE06", "HISS", "TASK", "r²SCAN"]}, "in_HSE06": {"both_charges_can_be_the_lowest": false, "mass_weighted_distortion_angstrom_root_u": 18.2, "note": "The two charges differ in their bonds, so the distortion and any relaxation energy include that rebonding, which may have a barrier.", "from the edges of orthorhombic Hf₀.₅Zr₀.₅O₂, eV": {"over_valence": 5.11, "under_conduction": 0.45}, "from the edges of amorphous Al₂O₃, eV": {"over_valence": 4.78, "under_conduction": 0.66}, "at the fixed atoms of charge +1": {"vertical_level_eV": 1.99, "relaxation_energy_eV": 3.12}}}, {"charges": "+2/0", "eV": {"HSE06": 4.28, "HISS": 5.07, "TASK": 3.64, "r²SCAN": 3.4}, "against orthorhombic Hf₀.₅Zr₀.₅O₂": {"in the gap": ["HSE06", "HISS", "TASK", "r²SCAN"]}, "in_HSE06": {"both_charges_can_be_the_lowest": true, "mass_weighted_distortion_angstrom_root_u": 18.4, "note": "The two charges differ in their bonds, so the distortion and any relaxation energy include that rebonding, which may have a barrier.", "from the edges of orthorhombic Hf₀.₅Zr₀.₅O₂, eV": {"over_valence": 4.28, "under_conduction": 1.29}, "from the edges of amorphous Al₂O₃, eV": {"over_valence": 3.95, "under_conduction": 1.49}}}, {"charges": "+1/0", "eV": {"HSE06": 3.45, "HISS": 4.2, "TASK": 3.03, "r²SCAN": 2.74}, "against orthorhombic Hf₀.₅Zr₀.₅O₂": {"in the gap": ["HSE06", "HISS", "TASK", "r²SCAN"]}, "in_HSE06": {"both_charges_can_be_the_lowest": false, "mass_weighted_distortion_angstrom_root_u": 5.8, "note": "The two charges differ in their bonds, so the distortion and any relaxation energy include that rebonding, which may have a barrier.", "from the edges of orthorhombic Hf₀.₅Zr₀.₅O₂, eV": {"over_valence": 3.45, "under_conduction": 2.12}, "from the edges of amorphous Al₂O₃, eV": {"over_valence": 3.12, "under_conduction": 2.32}, "at the fixed atoms of charge +1": {"vertical_level_eV": 5.37, "relaxation_energy_eV": 1.92}, "at the fixed atoms of charge 0": {"vertical_level_eV": 1.59, "relaxation_energy_eV": 1.86}, "eV in a cell of twice the area": 3.45}}], "U = E(q+1) + E(q−1) − 2E(q), in eV, by q": {"+1": {"HSE06": -1.66, "HISS": -1.72, "TASK": -1.23, "r²SCAN": -1.32}}, "charge_states": [{"charge": "+2", "formation_energy_eV": {"HSE06": -2.16, "HISS": -3.2, "r²SCAN": -0.1}, "in_HSE06": {"net_spin_moment_mu_B": 0, "atoms": [{"atom": "Al191", "bonds_angstrom": {"O239": 1.747, "O210": 1.765, "O268": 1.773, "O225": 1.833}, "bond_angles_degrees": [85.7, 95.3, 110.2, 118.2, 119.4, 130.0], "iao_charge": 1.36, "iao_charge_in_the_clean_stack": 1.34}, {"atom": "Al169", "bonds_angstrom": {"O284": 1.687, "O277": 1.747, "O232": 1.789, "O251": 1.804}, "bond_angles_degrees": [90.9, 104.3, 108.5, 112.2, 118.9, 121.1], "iao_charge": 1.36, "iao_charge_in_the_clean_stack": 1.32}, {"atom": "Al160", "bonds_angstrom": {"O284": 1.678, "O257": 1.756, "O250": 1.76, "O209": 1.764}, "bond_angles_degrees": [100.2, 104.4, 108.1, 109.6, 112.4, 121.5], "iao_charge": 1.34, "iao_charge_in_the_clean_stack": 1.3}, {"atom": "Zr4", "bonds_angstrom": {"O126": 1.969, "O273": 2.009, "O118": 2.013, "O216": 2.036, "O105": 2.269, "O93": 2.559}, "iao_charge": 1.63, "iao_charge_in_the_clean_stack": 1.66}, {"atom": "O225", "bonds_angstrom": {"Al181": 1.761, "Al191": 1.833, "Al182": 1.852}, "bond_angles_degrees": [95.5, 125.6, 138.3], "iao_charge": -0.89, "iao_charge_in_the_clean_stack": -0.89}, {"atom": "O281", "bonds_angstrom": {"Al186": 1.75, "Al198": 1.869, "Hf6": 2.235}, "bond_angles_degrees": [96.8, 103.8, 127.3], "iao_charge": -0.88, "iao_charge_in_the_clean_stack": -0.86}, {"atom": "Hf7", "bonds_angstrom": {"O132": 1.982, "O127": 2.027, "O147": 2.058, "O91": 2.105, "O116": 2.127, "O106": 2.135}, "iao_charge": 1.51, "iao_charge_in_the_clean_stack": 1.52}, {"atom": "O246", "bonds_angstrom": {"Al199": 1.75, "Al203": 1.858, "Zr3": 2.013}, "bond_angles_degrees": [103.3, 108.4, 146.9], "iao_charge": -0.84, "iao_charge_in_the_clean_stack": -0.85}], "distances_across_the_defect_angstrom": {"Al169–Al160": 3.09, "Al191–Al169": 4.14, "Al191–Al160": 4.45}, "new_bonds_angstrom": {"Zr4–O93": 2.56, "Al153–O255": 1.91, "Al158–O238": 2.26, "Al177–O267": 1.89, "Al182–O273": 1.86, "Al183–O256": 1.83, "Al190–O263": 1.82, "Al191–O210": 1.76, "Al191–O225": 1.83}, "broken_bonds_angstrom": {"Zr4–O225": 3.26, "Zr4–O281": 2.98, "Hf7–O246": 2.95, "Al176–O279": 2.45, "Al177–O210": 2.6, "Al183–O284": 4.36, "Al186–O273": 3.12, "Al190–O256": 2.82, "Al191–O263": 3.43, "Al194–O255": 2.43}, "largest_move_of_a_host_atom_angstrom": {"within 5 Å": 1.77, "beyond": 1.35}, "included_correction_for_periodic_images_eV": 0.19, "near_atoms_angstrom": {"O284": [-1.07, -0.19, -0.06], "Al169": [-0.88, 0.75, -1.45], "Al160": [-0.72, -1.79, 0.3], "O263": [2.1, -0.82, -1.16], "O209": [0.15, -1.83, 1.83], "O225": [0.51, 1.3, 2.3], "O277": [0.3, 0.35, -2.66], "O232": [-0.97, 2.44, -0.84], "O239": [2.31, -0.19, 1.65], "Al191": [2.06, 1.51, 1.36], "O257": [0.26, -2.78, -0.78], "Al182": [0.82, -0.46, 2.78], "O268": [1.75, 2.38, -0.16], "O251": [-2.22, 0.5, -2.63], "Al189": [1.58, -0.89, -2.98], "Al159": [0.38, 3.46, -0.32], "Al181": [-0.81, 2.47, 2.37], "O250": [-2.16, -2.79, 0.41], "O273": [-0.38, -0.53, 4.19], "Al186": [-3.15, -1.21, 2.93], "O210": [3.29, 2.64, 1.94], "O281": [-3.03, 0.42, 3.56], "O216": [-1.18, 2.67, 4.08], "Al198": [-3.79, 1.97, 2.85], "Zr4": [-0.72, 1.11, 5.31], "Al203": [3.19, 4.29, 2.88], "O126": [1.17, 1.31, 5.83], "Al199": [3.71, -4.3, 2.51], "O118": [-2.36, 0.58, 6.35], "Hf6": [-4.2, 0.06, 5.43], "O93": [-0.16, -0.8, 6.92], "O132": [4.59, -3.44, 3.97], "O246": [2.81, -5.36, 3.57], "O105": [-1.1, 2.84, 6.73], "Zr3": [1.35, -5.52, 4.96], "Hf7": [4.91, -4.64, 5.52], "O147": [-5.34, 5.56, 4.13], "O116": [-4.57, -3.94, 6.34], "O127": [3.24, -5.66, 6.04], "O91": [4.36, -3.3, 7.04], "O106": [-5.61, 5.12, 6.74]}}, "higher_forms_without_the_electronic_search": {"r²SCAN": [{"eV_higher": 0.87, "net_spin_moment_mu_B": 0, "new_bonds_angstrom": {"Al183–O250": 2.08, "Al190–O263": 1.96, "Al191–O245": 1.85}, "broken_bonds_angstrom": {"Al194–O263": 2.84}}]}}, {"charge": "+1", "formation_energy_eV": {"HSE06": 2.96, "HISS": 2.73, "r²SCAN": 3.96}, "in_HSE06": {"net_spin_moment_mu_B": 1, "atoms": [{"atom": "Al191", "bonds_angstrom": {"O268": 1.737, "O263": 1.74, "O239": 1.769, "O245": 2.006}, "bond_angles_degrees": [84.0, 87.1, 91.0, 115.6, 119.0, 124.8], "iao_charge": 1.22, "iao_charge_in_the_clean_stack": 1.34}, {"atom": "Al169", "bonds_angstrom": {"O277": 1.761, "O232": 1.807, "O251": 1.829, "O284": 1.837}, "bond_angles_degrees": [85.3, 99.5, 99.7, 114.3, 119.9, 123.8], "iao_charge": 1.19, "iao_charge_in_the_clean_stack": 1.32}, {"atom": "Al160", "bonds_angstrom": {"O250": 1.761, "O257": 1.766, "O209": 1.787, "O284": 1.846}, "bond_angles_degrees": [87.3, 100.2, 101.1, 101.2, 127.6, 128.5], "iao_charge": 1.2, "iao_charge_in_the_clean_stack": 1.3}], "distances_across_the_defect_angstrom": {"Al169–Al160": 2.83, "Al191–Al169": 3.38, "Al191–Al160": 3.68}, "new_bonds_angstrom": {"Al191–O245": 2.01}, "largest_move_of_a_host_atom_angstrom": {"within 5 Å": 0.34, "beyond": 0.14}, "hirshfeld_spins": {"Al169": 0.2, "Al191": 0.2, "Al160": 0.17, "O284": 0.06}, "hyperfine_couplings_MHz": [{"atom": "Al169", "isotope": "Al-27", "isotropic": 123.8, "principal_values": [112.1, 112.6, 146.6]}, {"atom": "Al191", "isotope": "Al-27", "isotropic": 106.6, "principal_values": [95.0, 95.0, 129.9]}, {"atom": "O284", "isotope": "O-17", "isotropic": -95.2, "principal_values": [-109.2, -88.5, -87.9]}, {"atom": "Al160", "isotope": "Al-27", "isotropic": 87.6, "principal_values": [77.9, 78.2, 106.7]}], "localised_orbitals": [{"eV": 2.74, "spin": "up", "filling": 1.0, "share_on_the_near_atoms": 0.92, "largest_shares": {"Al191": 0.19, "Al169": 0.18, "Al160": 0.16, "O284": 0.07}}, {"eV": 5.02, "spin": "down", "filling": 0.0, "share_on_the_near_atoms": 0.79, "largest_shares": {"Al191": 0.15, "Al169": 0.14, "Al160": 0.13, "O284": 0.07}}], "included_correction_for_periodic_images_eV": 0.09, "near_atoms_angstrom": {"Al169": [-1.09, 0.53, -1.37], "Al160": [-0.77, -1.77, 0.24], "Al191": [2.01, 0.62, -0.05], "O284": [-2.1, -0.66, -0.4], "O232": [-1.05, 2.2, -0.69], "O209": [0.0, -1.78, 1.85], "O277": [0.07, 0.05, -2.6], "O239": [2.24, -0.28, 1.46], "O263": [2.33, -0.28, -1.51], "Al182": [0.89, -0.41, 2.61], "O257": [0.41, -2.69, -0.7], "O268": [1.72, 2.33, -0.15], "O225": [-0.04, 1.04, 2.82], "Al159": [0.3, 3.32, -0.25], "Al189": [1.58, -0.92, -3.02], "Al181": [-0.99, 2.43, 2.4], "O250": [-2.02, -3.0, 0.45], "O251": [-2.23, 0.81, -2.78], "O245": [3.97, 1.04, -0.13]}}, "change of HSE06's formation energy in a cell of twice the area, eV": 0.01}, {"charge": "0", "formation_energy_eV": {"HSE06": 6.4, "HISS": 6.94, "r²SCAN": 6.7}, "in_HSE06": {"net_spin_moment_mu_B": 0, "atoms": [{"atom": "Al191", "bonds_angstrom": {"O263": 1.776, "O268": 1.797, "O239": 1.838, "Al169": 2.751}, "bond_angles_degrees": [96.0, 96.2, 106.0, 106.0, 109.1, 139.7], "iao_charge": 0.92, "iao_charge_in_the_clean_stack": 1.34}, {"atom": "Al169", "bonds_angstrom": {"O277": 1.81, "O284": 1.845, "O232": 1.846, "O251": 1.855, "Al191": 2.751}, "iao_charge": 1.11, "iao_charge_in_the_clean_stack": 1.32}, {"atom": "Al160", "bonds_angstrom": {"O257": 1.801, "O209": 1.813, "O250": 1.819, "O284": 1.877}, "bond_angles_degrees": [82.9, 95.5, 95.9, 99.6, 129.5, 130.9], "iao_charge": 1.11, "iao_charge_in_the_clean_stack": 1.3}], "distances_across_the_defect_angstrom": {"Al169–Al160": 2.69, "Al191–Al169": 2.75, "Al191–Al160": 2.97}, "new_bonds_angstrom": {"Al153–O255": 2.07, "Al169–Al191": 2.75}, "largest_move_of_a_host_atom_angstrom": {"within 5 Å": 0.33, "beyond": 0.29}, "localised_orbitals": [{"eV": 2.29, "spin": "both", "filling": 1.0, "share_on_the_near_atoms": 0.93, "largest_shares": {"Al191": 0.3, "Al169": 0.15, "Al160": 0.15, "O284": 0.07}}], "included_correction_for_periodic_images_eV": 0.0, "near_atoms_angstrom": {"Al191": [1.37, 0.44, -0.11], "Al169": [-1.1, 0.53, -1.33], "Al160": [-0.72, -1.64, 0.22], "O284": [-2.18, -0.64, -0.4], "O209": [-0.03, -1.77, 1.89], "O239": [2.16, -0.25, 1.39], "O232": [-1.05, 2.28, -0.74], "O277": [0.02, 0.1, -2.68], "O263": [2.24, -0.26, -1.49], "O268": [1.67, 2.21, -0.18], "Al182": [0.88, -0.4, 2.61], "O257": [0.44, -2.7, -0.66], "O225": [-0.02, 1.07, 2.87], "Al159": [0.33, 3.33, -0.26], "Al189": [1.52, -0.91, -3.03], "O250": [-1.99, -2.93, 0.44], "Al181": [-0.95, 2.46, 2.42], "O251": [-2.34, 0.73, -2.69]}}, "change of HSE06's formation energy in a cell of twice the area, eV": 0.01}], "to_add_to_HSE06's_formation_energies_eV": {"with O from amorphous Al₂O₃ that is in equilibrium with the element Al": -5.0}, "agreement_of_the_functionals": {"formation_energies_of_one_sign": "3 of 3"}, "run_times": ["r²SCAN relaxation in our DFT code, 16 runs (284 to 285 atoms): 154 to 1,289 s each on 16 vCPUs (AMD EPYC, Intel Xeon, Intel Xeon 6975P-C).", "search of the defect's forms with the learned potential PET-MAD, 2 runs (284 atoms): 527 to 752 s each on 16 vCPUs (AMD EPYC).", "r²SCAN single point with a search for lower states in our DFT code, 5 runs (284 to 285 atoms): 318 to 751 s each on 16 vCPUs (AMD EPYC, Intel Xeon).", "r²SCAN rough single points on the proposed forms in our DFT code, 4 runs (284 atoms): 45 to 341 s each on 16 vCPUs (AMD EPYC, AMD EPYC 9755, Intel Xeon).", "relaxations with a learned potential, and not DFT, 6 runs (284 atoms): 8 to 16 s each on one shared H100.", "HSE06 relaxation in our DFT code, 3 runs (284 to 285 atoms): 464 to 1,187 s each on 16 vCPUs (AMD EPYC, AMD EPYC 9755, Intel Xeon).", "HSE06 single point with a search for lower states in our DFT code (285 atoms): 51 s on one H200.", "HSE06 relaxation in our DFT code (284 atoms): 657 s on 32 vCPUs (AMD EPYC).", "HSE06 single point with a search for lower states in our DFT code, 6 runs (284 atoms): 1,180 to 13,187 s each on 32 vCPUs (AMD EPYC, Intel Xeon).", "HISS single point with a search for lower states in our DFT code, 3 runs (284 atoms): 1,748 to 4,726 s each on 32 vCPUs (Intel Xeon).", "HISS single point with a search for lower states in our DFT code (285 atoms): 72 s on one H200.", "TASK single point with a search for lower states in our DFT code, 4 runs (284 to 285 atoms): 287 to 982 s each on 16 vCPUs (AMD EPYC, AMD EPYC 9755, Intel Xeon 6975P-C).", "HSE06 relaxation in our DFT code, 4 runs (569 to 570 atoms): 32 to 103 s each on one H100."]}